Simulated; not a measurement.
{"formula": "GaN", "space_group": "P6_3mc", "property": "relaxed structure and ground state", "method": {"name": "r²SCAN+rVV10", "program": "dft", "in_general": "The crystal is relaxed with density functional theory in a plane-wave PAW code, using r²SCAN+rVV10, with spin. That is r²SCAN, a meta-GGA functional, with the nonlocal rVV10 term for dispersion forces. DFT starts from a learned potential's guess (PET-MAD or PET-OMat) where that lies near the starting structure, and from the starting structure too where the guess goes far. A few collinear magnetic orders are tried wherever a moment survives, and the relaxation keeps the starting symmetry unless such an order lowers it. All this is at 0 K, for perfectly ordered crystals, without zero-point energy, spin–orbit coupling or a Hubbard U."}, "structure": {"cell": {"a": 3.176, "c": 5.173}, "sites": [["Ga", "2b", "1/3", "2/3", 0], ["N", "2b", "1/3", "2/3", 0.3768]], "relaxed_in": "r²SCAN+rVV10", "starting_structure": "a calculated one from the Materials Project", "before_relaxation": {"space_group": "P6_3mc", "cell": {"a": 3.189, "c": 5.192}, "sites": [["Ga", "2b", "1/3", "2/3", 0], ["N", "2b", "1/3", "2/3", 0.3768]]}}, "values": {"volume_Å3_per_atom": 11.3, "density_g_per_cm3": 6.15, "formation_energy_eV_per_atom": -0.713, "cohesive_energy_eV_per_atom": 4.63, "band_gap_eV": 2.36, "least_direct_gap_eV": 2.36, "magnetic_order": "none"}, "notes_on_the_results": {"notes": ["Relaxed GaN: space group P6_3mc, 4 atoms in the primitive cell, 11.30 Å³ per atom, 6.15 g/cm³", "Neighbours: Ga has 4 N (3 at 1.94 and 1 at 1.95 Å) [GaN₄ tetrahedron]. N has 4 Ga (3 at 1.94 and 1 at 1.95 Å). The shortest Ga–Ga distance is 3.17 Å.", "Formation energy: −0.713 eV per atom, from α-Ga (space group Cmce) and N₂ molecules.", "Magnetism: no moments survive from a start with parallel spins.", "Band gap (r²SCAN+rVV10): 2.36 eV, direct, at Γ."]}, "run_times": {"this_calculation": ["r²SCAN+rVV10 single point, 2 runs (4 atoms): 4 s (1,008 k-points) and 19 s (245 k-points, spin-polarised) on 4 vCPUs (Intel Xeon).", "r²SCAN+rVV10 relaxation (4 atoms, 245 k-points, 4 steps): 8 s on 4 vCPUs (Intel Xeon).", "r²SCAN+rVV10 single point with band energies, 2 runs (4 atoms, 245 k-points): 5 s (bands at 125 k-points) and 6 s (bands at 3 k-points) on 4 vCPUs (Intel Xeon).", "Together these used 2.8 vCPU-minutes."]}}